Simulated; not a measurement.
{"formula": "Se", "space_group": "C2/c", "property": "band gap", "method": {"name": "HSE06, without phonons or spin–orbit coupling, but for the values that name the coupling", "program": "dft", "known_error": "In our tests on 27 semiconductors to which it gave under 1 eV, HSE06 missed the measured gap by 0.2 eV on average."}, "notes": ["HSE06's band edges were sought on its k-mesh, at points where the ground state's bands lie at or near their edges, and where its own levels pointed to a narrower gap. So a place that symmetry doesn't fix is usually taken from those bands, and is only rough.", "Coordinates of k are in the reciprocal axes of the conventional cell."], "caution": "The crystal's structure or ground state is in some doubt; see the notes after the results.", "structure": {"cell": {"a": 5.67, "b": 8.025, "c": 5.403, "beta": 110.03}, "sites": [["Se", "8f", 0.2139, 0.1413, 0.3297]], "relaxed_in": "r²SCAN+rVV10", "starting_structure": "a calculated one from the Alexandria database"}, "values": {"band_gap_eV": 0.99, "gap_type": "indirect", "valence_top_at": "zone-boundary point k = (0.5, 0.5, −0.5)", "conduction_bottom_at": "near k = (0.55, 0, −0.32)", "least_direct_gap_eV": 1.17, "least_direct_gap_at": "near k = (0.54, 0, −0.34)", "band_gap_with_spin_orbit_eV": 0.97}, "measured": ["Measured on Se (P3121): band gap 1.86 eV.", "Measured on Se (gray, helical chains, P3121): band gap 1.84 eV.", "Measured on Se (trigonal): band gap 1.8 eV (300 K, direct).", "Measured on Se (P3221): smallest direct gap 1.95 eV (at an unstated temperature)."], "ground_state": {"method": "r²SCAN+rVV10", "program": "dft", "energy_above_hull_meV_per_atom": 74, "band_gap_eV": 0.47, "magnetic_order": "none"}, "notes_on_the_results": {"notes": ["The gap with spin–orbit coupling is HSE06's, less the 0.02 eV that the coupling takes from the gap in r²SCAN on this structure.", "The remaining notes are on the crystal's structure and ground state.", "Another structure of this formula, a measured one (COD 9008579) in space group P3_221, lies 74 meV per atom below the crystal."]}, "run_times": {"this_property": ["HSE06 single point with band energies (4 atoms, 180 k-points, bands at 5 k-points): 9 s on 16 vCPUs (AMD EPYC).", "r²SCAN single point, 2 runs (4 atoms): 7 s (84 k-points) and 13 s (384 k-points) on 4 vCPUs (Intel Xeon).", "r²SCAN single point with band energies, 3 runs (4 atoms, 192 k-points): from 8 s (bands at 37 k-points) to 26 s (bands at 337 k-points) on 4 vCPUs (Intel Xeon), summing to 44 s.", "r²SCAN+SOC single point with band energies (4 atoms, 144 k-points, with a search for the band edges over many further k-points): 9 s on 16 vCPUs (Intel Xeon).", "Together these used 9.1 vCPU-minutes.", "Of these, the runs added for a study of the band edges with spin–orbit coupling (methods run: r²SCAN, r²SCAN+SOC) used 6.7 vCPU-minutes.", "A calculation may also rest on runs that weren't added for it."]}}